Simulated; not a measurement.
{"formula": "TaFe5", "space_group": "F-43m", "property": "electric field gradients and quadrupole couplings", "method": {"name": "r²SCAN", "program": "dft", "known_error": "In our tests on 74 crystals, none a known magnet or with a U, 83 quadrupole couplings lay typically 10% from the measured ones, but small ones can be far off, and in four salts with nearly degenerate d orbitals Fe's Mössbauer splittings were mostly 1.6 to 3 times too large."}, "notes": ["The gradients are for atoms at rest. Vzz is the tensor's principal value of largest size. A site's number counts its element's sites in the structure's order.", "Spin–orbit coupling is left out, which can move the gradients at and beside Ta. In our tests it moved some heavy elements' by next to nothing, and Bi's in Bi₂Se₃ by over half.", "The gradients are those of the magnetic state, whose order, uneven filling of the orbitals or slight distortion can give a site a gradient or an asymmetry that the structure's symmetry forbids. Where it makes a site's atoms differ, the largest is given.", "The remaining notes are on the crystal's structure and ground state.", "r²SCAN can give a metal moments that are too large, or that the real one lacks, and can choose the wrong order."], "structure": {"cell": {"a": 6.742}, "sites": [["Ta", "4a", 0, 0, 0], ["Fe", "4c", 0.25, 0.25, 0.25], ["Fe", "16e", 0.6247, 0.6247, 0.6247]], "relaxed_in": "r²SCAN", "starting_structure": "a calculated one from the Alexandria database"}, "values": {"sites": {"Ta": {"Vzz_1e21_V_per_m2": 0.0}, "Fe1": {"Vzz_1e21_V_per_m2": 0.0}, "Fe2": {"Vzz_1e21_V_per_m2": -6.47, "asymmetry": 0.0, "Vzz_axis": "along ⟨111⟩"}}}, "ground_state": {"method": "r²SCAN", "program": "dft", "energy_above_hull_meV_per_atom": 0, "magnetic_order": "ferrimagnetic"}, "notes_on_the_results": {"notes": ["By Löwdin's projections, Fe2's d orbitals hold 6.79 electrons, and dxy + dx²−y² − (dxz + dyz)/2 − dz² is −0.11, with z along the axis of Vzz. These counts move charge from anions to cations, so they compare only between sites with like neighbours, and to about 0.03 electron. A positive imbalance makes Vzz more positive, but uneven p orbitals, which aren't counted, often outweigh it."]}, "run_times": {"this_property": ["r²SCAN single point with electric field gradients, 2 runs (6 atoms, spin-polarised): 82 s (14×14×14 k-mesh) and 1.9 min (17×17×17 k-mesh) on 4 vCPUs (AMD EPYC).", "r²SCAN single point (6 atoms, 11×11×11 k-mesh, spin-polarised): 44 s on 4 vCPUs (AMD EPYC).", "Together these used 16 vCPU-minutes."]}}